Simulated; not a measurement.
{"formula": "LiTlSr2Br6", "space_group": "R3", "property": "orbital make-up of the electronic states", "method": {"name": "r²SCAN+rVV10, with Löwdin's projections of the states", "program": "our DFT code", "known_error": "In our tests on 61 crystals, our DFT code and VASP agreed within 0.05 eV on a centre and 1 point on a share nine times in ten, but another choice of orbitals often changes a share by 10 to 60% of itself, and typically moves a centre by 0.1 eV, or by 0.3 for an early metal's d and 0.7 for a metal's p."}, "notes": ["Our DFT code projects the states on free atoms' orbitals, made orthogonal by Löwdin's method, and our own script averages over energy, so counts and shares are approximate.", "A shell's centre is the mean energy of the middle 80% of its filled states, over all its element's atoms, and its marks are the means around their 10% and 90% points. Its count includes its share of the bonds, so a formally empty shell has one too.", "Energies are from the valence-band top, and states are counted down to −17 eV. A shell may have gaps between its marks, so its centre is a mean and needn't be a level. Weight in a distant band can pull a mark far out, and the centre too.", "The shares of the highest filled and the lowest empty state are means over any states that are degenerate with them. Those within 0.3 eV can differ, since a flatter band nearby can outweigh that state.", "The rest of the states lies in shells that aren't named, such as most elements' outer s, or in no orbital, as between the atoms. Most metals' empty p shells aren't projected on, so their neighbours' counts and shares take in part of that weight.", "The empty d shell of Sr is projected on for the shares, and not for the counts.", "The d shell of Sr is wide enough to take in part of the neighbours' states, so its weight in the filled states can be too high.", "These states are calculated without spin–orbit coupling, which would split Br 4p and Tl 6p.", "The remaining notes are on the crystal's structure and ground state.", "Without spin–orbit coupling, the gap in r²SCAN+rVV10 of a halide of Tl or Pb is typically about 10% too narrow.", "With spin–orbit coupling a gap in r²SCAN+rVV10 is usually too narrow, so it needn't be nearer the real one than the gap without."], "values": {"filled_shells": {"Tl 6s": {"electrons_per_atom": 2.0, "centre_eV": -3.28, "lower_mark_eV": -4.4, "upper_mark_eV": -0.1}, "Tl 6p": {"electrons_per_atom": 0.9, "centre_eV": null, "lower_mark_eV": null, "upper_mark_eV": -1.2}, "Br 4p": {"electrons_per_atom": 5.7, "centre_eV": -1.6, "lower_mark_eV": -2.5, "upper_mark_eV": -0.8}}, "shares_within_0.3_eV_of_the_valence_band_top_percent": {"Br 4p": 70, "Tl 6s": 27, "Sr 4d": 2, "the rest": 1}, "shares_within_0.3_eV_of_the_conduction_band_bottom_percent": {"Tl 6p": 61, "Br 4p": 9, "Sr 4d": 8, "the rest": 22}, "shares_of_the_highest_filled_state_percent": {"Br 4p": 70, "Tl 6s": 27, "Sr 4d": 1, "the rest": 1}, "shares_of_the_lowest_empty_state_percent": {"Tl 6p": 60, "Br 4p": 7, "Sr 4d": 6, "the rest": 27}}, "structure": {"cell": {"a": 7.596, "c": 20.472}, "sites": [["Li", "3a", 0, 0, 0], ["Tl", "3a", 0, 0, 0.4845], ["Sr", "3a", 0, 0, 0.1946], ["Sr", "3a", 0, 0, 0.6813], ["Br", "9b", 0.0256, 0.3449, 0.5964], ["Br", "9b", 0.0624, 0.6952, 0.7555]], "relaxed_in": "r²SCAN+rVV10", "starting_structure": "a calculated one from the Alexandria database"}, "ground_state": {"method": "r²SCAN+rVV10", "program": "our DFT code", "energy_above_hull_meV_per_atom": 81, "magnetic_order": "none"}, "notes_on_the_results": {"notes": ["Part of Tl 6p lies far down, among the s bands, which pull its lower mark down to −13.8 eV, and can pull its centre too, which comes out at −3.85 eV, so neither is given as a value."]}, "run_times": {"this_property": ["Our DFT code, r²SCAN+rVV10 single point with density of states, 2 runs (10 atoms, 4×4×4 k-mesh, 9×9×9 k-mesh for the density of states): 32 to 39 s each on 16 vCPUs (Intel Xeon).", "Of these, the runs added for the analysis of the shells (methods run: r²SCAN+rVV10) used 8.5 vCPU-minutes.", "Of these, the runs added for the analysis of the band edges (methods run: r²SCAN+rVV10) used 10 vCPU-minutes.", "A calculation may also rest on runs that weren't added for it."]}}